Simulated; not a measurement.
{"formula": "CdGe3Br8", "space_group": "R-3m", "property": "relaxed structure and formation energy", "method": {"name": "r²SCAN+rVV10", "program": "dft", "known_error": "On layered crystals in our tests, it missed measured formation enthalpies by 0.08 eV per atom and volumes by 1.9% on average. Its competing phases and elements may have used any of our builds. Put on one zero, their energies agreed within 0.13 meV per atom in nine of ten, but about one magnetic run in fifty ended in another state."}, "notes": ["A learned potential took the relaxation's first steps, and DFT finished it. No distortion of lower symmetry was looked for, except any that an order of spins or orbitals brings, so the crystal may be unstable against one.", "The hull is built from a list of measured and predicted phases of these elements, in the same method. Most of those were relaxed by a learned potential and then loosely by DFT, which in a few left the potential's cell as it was.", "A label such as Br1 counts that element's sites, in the structure's order.", "The formation energy is relative to hcp Cd, diamond Ge and solid Br₂.", "Our list of phases has no other structure of this formula, so none was compared.", "The gap of a halide in r²SCAN+rVV10 is typically 25 to 35% too narrow, by our tests."], "values": {"formation_energy_eV_per_atom": -0.668, "energy_above_hull_meV_per_atom": 16, "cohesive_energy_eV_per_atom": 2.78, "band_gap_eV": 2.69, "gap_is_direct": false, "least_direct_gap_eV": 2.77, "density_g_per_cm3": 4.6, "volume_Å3_per_atom": 29.17, "magnetic_order": "none", "dimensions_of_bonding": 2, "is_polar": false, "nearest_neighbours_Å": {"Cd–Br": 2.79, "Ge–Br": 2.81}, "neighbours": {"Cd": "6 Br at 2.79 Å [CdBr₆ octahedron]", "Ge": "6 Br at 2.81 Å [GeBr₆ octahedron]", "Br1": "3 Ge at 2.81 Å", "Br2": "1 Cd at 2.79 Å and 2 Ge at 2.81 Å"}, "shortest_distances_of_other_pairs_Å": {"Cd–Ge": 3.99, "Ge–Ge": 3.99}, "lowest_mixture_of_other_formulas": [{"formula": "GeBr2", "space_group": "P2_1/c", "share_of_atoms": 0.75, "formation_energy_eV_per_atom": -0.563, "structure_is_from": "the Materials Project"}, {"formula": "CdBr2", "space_group": "P6_3mc", "share_of_atoms": 0.25, "formation_energy_eV_per_atom": -1.048, "structure_is_from": "the Materials Project"}], "energy_above_that_mixture_meV_per_atom": 16}, "structure": {"cell": {"a": 7.986, "c": 19.016}, "sites": [["Cd", "3a", 0, 0, 0], ["Ge", "9e", 0.5, 0, 0], ["Br", "6c", 0, 0, 0.2486], ["Br", "18h", 0.1651, 0.8349, 0.0839]], "relaxed_in": "r²SCAN+rVV10", "before_relaxation": {"source": "a calculated one from the Alexandria database", "space_group": "C2/m", "cell": {"a": 14.102, "b": 8.148, "c": 8.412, "beta": 124.54}, "sites": [["Cd", "2a", 0, 0, 0], ["Ge", "2b", 0, 0.5, 0], ["Ge", "4e", 0.25, 0.25, 0], ["Br", "4i", 0.2433, 0, 0.2299], ["Br", "4i", 0.255, 0, 0.7684], ["Br", "8j", 0.005, 0.2482, 0.7702]]}}, "notes_on_the_results": {"notes": ["The crystal's relaxation began in space group C2/m with 12 atoms in the primitive cell, and ended within 0.03 Å of the higher symmetry of space group R-3m.", "Through its 6 Br, Cd shares edges with 6 Ge. Through its 6 Br, Ge shares edges with 2 Cd and 4 Ge.", "The strongest bonds, judged by their lengths, form layers, and the shortest contact between those is Br–Br at 3.88 Å.", "No moments survive from a start with parallel spins.", "The band gap is indirect, from the zone-boundary point k = (0, 0.5, 1) to the zone-boundary point k = (0, 0, 1.5). The least direct gap lies at the zone-boundary point k = (0, 0, 1.5). Here k is in the reciprocal axes of the conventional cell."]}, "run_times": {"relaxation_and_ground_state": ["The learned potential PET-MAD, first guess at the structure, which DFT may not use (12 atoms): 11 s on 4 vCPUs (AMD EPYC).", "r²SCAN+rVV10 single point (12 atoms, 3×3×3 k-mesh, spin-polarised): 14 s on 4 vCPUs (Intel Xeon).", "r²SCAN+rVV10 relaxation, 2 runs (12 atoms): 9 s (3×3×3 k-mesh, 7 steps) and 9 s (120 k-points, 2 steps) on 16 vCPUs (Intel Xeon).", "r²SCAN+rVV10 single point with band energies, 2 runs (12 atoms, 3×3×3 k-mesh): 8 s (bands at 81 k-points) and 9 s (bands at 70 k-points) on 16 vCPUs (Intel Xeon).", "Together these used 11 vCPU-minutes."]}}